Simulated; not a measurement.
{"formula": "GdAlO3", "space_group": "Pnma", "property": "the elastic constants, and the bulk, shear and Young's moduli", "method": {"name": "small strains, starting from the crystal as relaxed in r²SCAN+rVV10", "program": "our DFT code", "run_in": "r²SCAN+rVV10", "as_run": ["Our DFT code strained the relaxed crystal, in r²SCAN+rVV10."], "in_general": "The cell is strained slightly along each independent direction, its atoms are relaxed, and the elastic constants are read from the stresses, in the ground state's own method and magnetic order. The moduli are Hill's means for a dense polycrystal at 0 K. They say how a perfect crystal gives at first, and nothing of when it yields or breaks. Our DFT code, VASP or ABINIT gives the forces and stresses, and our own scripts fit the constants to them. Outside our DFT code they also relax the atoms, and they correct VASP's stress for its cutoff."}, "notes": ["Our DFT code strained the relaxed crystal, in r²SCAN+rVV10."], "structure": {"cell": {"a": 5.287, "b": 7.425, "c": 5.237}, "sites": [["Gd", "4c", 0.0381, 0.25, 0.4914], ["Al", "4a", 0, 0, 0], ["O", "4c", 0.4859, 0.25, 0.5734], ["O", "8d", 0.2154, 0.539, 0.7159]], "relaxed_in": "r²SCAN+rVV10", "starting_structure": "a measured one from the Crystallography Open Database"}, "values": {"bulk_modulus_in_GPa": 208, "shear_modulus_in_GPa": 125, "Young's_modulus_in_GPa": 313}, "notes_on_the_results": {"notes": ["Elastic constants in GPa (atoms relaxed under strains of about 1%, x along a and y in the plane of a and b): C₁₁ = 313, C₁₂ = 125, C₁₃ = 126, C₂₂ = 355, C₂₃ = 157, C₃₃ = 403, C₄₄ = 150, C₅₅ = 106, C₆₆ = 161.", "A polycrystal, by Hill's mean: bulk modulus 208 GPa, shear modulus 125 GPa, Young's modulus 313 GPa, Poisson's ratio 0.25."]}, "run_times": {"this_calculation": ["Our DFT code, r²SCAN+rVV10 relaxation in a fixed cell for the elastic constants, 7 runs (20 atoms, 96 k-points, spin-polarised): from 34 s (1 step) to 5.1 min (5 steps) on 16 vCPUs, summing to 15 min."]}}